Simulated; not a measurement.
{"formula": "C14H19ClO", "space_group": "P2_1/m", "property": "electric field gradients and quadrupole couplings", "method": {"name": "r²SCAN+rVV10", "program": "dft", "known_error": "In our tests on 74 crystals, 83 quadrupole couplings of various elements lay typically 10% from the measured ones, and within 25% four times in five, though small ones can be far off."}, "notes": ["The gradients are for atoms at rest. Vzz is the tensor's principal value of largest size. A coupling is the size of eQVzz/h, for the isotope's tabulated quadrupole moment Q (Stone, IAEA, INDC(NDS)-0833, 2021). A site's number counts its element's sites in the structure's order.", "Our tests had no ²H. Where water or a CH₃, NH₃ or NH₄ group turns, a measured coupling is an average, and can be far smaller.", "The remaining notes are on the crystal's structure and ground state.", "In a crystal of molecules, the gap in r²SCAN+rVV10 was typically 35 to 45% narrower than by G₀W₀ in our tests."], "caution": "Some of these results are doubtful; see the notes after them.", "values": {"sites": {"C1": {"Vzz_1e21_V_per_m2": 4.99, "asymmetry": 0.14}, "C2": {"Vzz_1e21_V_per_m2": 5.02, "asymmetry": 0.06}, "C3": {"Vzz_1e21_V_per_m2": -1.18, "asymmetry": 0.86}, "C4": {"Vzz_1e21_V_per_m2": -0.38, "asymmetry": 0.92}, "C5": {"Vzz_1e21_V_per_m2": 0.51, "asymmetry": 0.03}, "C6": {"Vzz_1e21_V_per_m2": 3.01, "asymmetry": 0.05}, "C7": {"Vzz_1e21_V_per_m2": 3.6, "asymmetry": 0.14}, "C8": {"Vzz_1e21_V_per_m2": 3.35, "asymmetry": 0.15}, "C9": {"Vzz_1e21_V_per_m2": 2.78, "asymmetry": 0.06}, "C10": {"Vzz_1e21_V_per_m2": 2.2, "asymmetry": 0.45}, "C11": {"Vzz_1e21_V_per_m2": 3.31, "asymmetry": 0.09}, "C12": {"Vzz_1e21_V_per_m2": 0.49, "asymmetry": 0.16}, "C13": {"Vzz_1e21_V_per_m2": 0.75, "asymmetry": 0.61}, "H1": {"Vzz_1e21_V_per_m2": 2.85, "asymmetry": 0.03, "isotope": "2H", "quadrupole_coupling_size_MHz": 0.197, "highest_NQR_line_MHz": 0.149}, "H2": {"Vzz_1e21_V_per_m2": 2.76, "asymmetry": 0.07, "isotope": "2H", "quadrupole_coupling_size_MHz": 0.191, "highest_NQR_line_MHz": 0.146}, "H3": {"Vzz_1e21_V_per_m2": 2.81, "asymmetry": 0.03, "isotope": "2H", "quadrupole_coupling_size_MHz": 0.194, "highest_NQR_line_MHz": 0.147}, "H4": {"Vzz_1e21_V_per_m2": 2.88, "asymmetry": 0.06, "isotope": "2H", "quadrupole_coupling_size_MHz": 0.199, "highest_NQR_line_MHz": 0.153}, "H5": {"Vzz_1e21_V_per_m2": 2.89, "asymmetry": 0.06, "isotope": "2H", "quadrupole_coupling_size_MHz": 0.2, "highest_NQR_line_MHz": 0.153}, "H6": {"Vzz_1e21_V_per_m2": 2.72, "asymmetry": 0.06, "isotope": "2H", "quadrupole_coupling_size_MHz": 0.188, "highest_NQR_line_MHz": 0.144}, "H7": {"Vzz_1e21_V_per_m2": 2.68, "asymmetry": 0.05, "isotope": "2H", "quadrupole_coupling_size_MHz": 0.185, "highest_NQR_line_MHz": 0.141}, "H8": {"Vzz_1e21_V_per_m2": 2.74, "asymmetry": 0.02, "isotope": "2H", "quadrupole_coupling_size_MHz": 0.19, "highest_NQR_line_MHz": 0.143}, "H9": {"Vzz_1e21_V_per_m2": 2.79, "asymmetry": 0.02, "isotope": "2H", "quadrupole_coupling_size_MHz": 0.192, "highest_NQR_line_MHz": 0.145}, "H10": {"Vzz_1e21_V_per_m2": 2.79, "asymmetry": 0.03, "isotope": "2H", "quadrupole_coupling_size_MHz": 0.193, "highest_NQR_line_MHz": 0.146}, "H11": {"Vzz_1e21_V_per_m2": 2.76, "asymmetry": 0.04, "isotope": "2H", "quadrupole_coupling_size_MHz": 0.191, "highest_NQR_line_MHz": 0.145}, "H12": {"Vzz_1e21_V_per_m2": 2.78, "asymmetry": 0.03, "isotope": "2H", "quadrupole_coupling_size_MHz": 0.192, "highest_NQR_line_MHz": 0.146}, "O": {"Vzz_1e21_V_per_m2": -18.0, "asymmetry": 0.28, "isotope": "17O", "quadrupole_coupling_size_MHz": 11.2, "highest_NQR_line_MHz": 3.3}, "Cl": {"Vzz_1e21_V_per_m2": 33.3, "asymmetry": 0.02, "Vzz_axis": "towards a neighbouring C", "isotope": "35Cl", "quadrupole_coupling_size_MHz": 65.8, "highest_NQR_line_MHz": 32.9}}}, "structure": {"cell": {"a": 8.175, "b": 6.857, "c": 11.128, "beta": 100.64}, "sites": [["C", "2e", 0.0208, 0.25, 0.4925], ["C", "2e", 0.024, 0.25, 0.149], ["C", "2e", 0.1014, 0.25, 0.2832], ["C", "2e", 0.5291, 0.25, 0.811], ["C", "2e", 0.6059, 0.25, 0.9469], ["C", "2e", 0.6082, 0.25, 0.6023], ["C", "2e", 0.6597, 0.25, 0.7296], ["C", "2e", 0.7229, 0.25, 0.525], ["C", "2e", 0.8307, 0.25, 0.7764], ["C", "2e", 0.894, 0.25, 0.5723], ["C", "2e", 0.946, 0.25, 0.6992], ["C", "2e", 0.961, 0.25, 0.3558], ["C", "4f", 0.4202, 0.0668, 0.7826], ["H", "2e", 0.0784, 0.25, 0.7363], ["H", "2e", 0.4765, 0.25, 0.5628], ["H", "2e", 0.5068, 0.25, 1.0006], ["H", "2e", 0.6779, 0.25, 0.4272], ["H", "2e", 0.8756, 0.25, 0.8742], ["H", "4f", 0.0512, 0.6201, 0.8771], ["H", "4f", 0.1198, 0.6226, 0.6677], ["H", "4f", 0.18, 0.1217, 0.3059], ["H", "4f", 0.318, 0.6204, 0.028], ["H", "4f", 0.3267, 0.0637, 0.8414], ["H", "4f", 0.3559, 0.0665, 0.6876], ["H", "4f", 0.4959, 0.5651, 0.8004], ["O", "2e", 0.1695, 0.25, 0.536], ["Cl", "2e", 0.1793, 0.25, 0.0519]], "relaxed_in": "r²SCAN+rVV10", "starting_structure": "a measured one from the Crystallography Open Database"}, "ground_state": {"method": "r²SCAN+rVV10", "program": "dft", "energy_above_hull_meV_per_atom": 111, "magnetic_order": "none"}, "notes_on_the_results": {"notes": ["By Löwdin's projections, Cl's p orbital along the axis of Vzz holds 1.31 electrons, and the two across it 1.96 each on average. These counts move charge from anions to cations, so they compare only between sites with like neighbours, and to about 0.03 electron. In our tests such counts followed large changes of a gradient, but not always those of about 10%.", "Where the asymmetry is near 1, Vzz's sign and axis say little.", "The remaining notes are on the crystal's structure and ground state.", "Its volume ends 9% smaller than in the measured structure from which it began. The calculation leaves out thermal and zero-point expansion."]}, "run_times": {"this_property": ["r²SCAN+rVV10 single point with electric field gradients (70 atoms, 60 k-points): 15 s on 16 vCPUs (AMD EPYC).", "r²SCAN+rVV10 single point (70 atoms, 60 k-points): 27 s on 16 vCPUs (Intel Xeon).", "Together these used 11 vCPU-minutes."]}}